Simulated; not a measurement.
{"material": "Pt(111) on ScN(001) (rock salt structure)", "family": "metal films on covalent crystals", "design": {"metal": "Pt(111)", "substrate": "ScN(001)"}, "interface": "Pt(111) on ScN(001) (rock salt structure)", "metal_structure": "fcc", "model": "A clean film on a clean face, at 0 K. It is strained to a common cell with at least six of its atoms to a layer, and never to a smaller one or a multiple of that, even where the two lattices match, so it usually meets the face at many different sites. The work of adhesion is the work to part them, or twice the metal's surface energy if that is less. The contact angle follows from it by the Young–Dupré equation.", "method": "r²SCAN+rVV10 with PAW at 450 eV, in the DFT code. The learned potential PET-MAD searched for the face's reconstruction and the film's placing, and DFT relaxed the lowest that it found, with the ceramic's lower half held and the film's outer layers rigid. There is no dipole correction. Each material's crystal and surface energy, and an insulator's band edges, were calculated once beforehand, and aren't among this design's timed runs.", "check_against_measurements": {"summary": "This method failed its check. The work of adhesion was compared with published wetting, mostly read at second hand. Nearly all is of liquid drops, whose works were divided by 0.78, the median ratio of the liquids' measured tensions to the calculated surface energies. On 27 pairs, changes were 0.65 J/m² off, where 0.45 was allowed and predicting none gives 0.61, and the values were 0.7 J/m² too high on average, perhaps because the measured faces were oxidised. Changes of metal on one crystal were 0.44 off, against 0.70, and changes of crystal 0.92, against 0.36. The angle was not scored, and the height and the barrier are unchecked. Only six of the listed crystals were compared, and no film of Sb, Bi or a compound.", "properties": {}}, "warnings": ["A barrier below about 1 eV may be no barrier at all, since r²SCAN's Fermi level stops near its own conduction edge, which lies up to 0.8 eV below HSE06's."], "caution": "Some of these results are doubtful; see the notes after them.", "work_of_adhesion_J_per_m2": 2.13, "work_to_part_J_per_m2": 2.13, "work_to_part_before_sides_relax_J_per_m2": 2.73, "work_to_part_by_PET_MAD_J_per_m2": 1.61, "given_back_as_sides_relax_J_per_m2": {"film": 0.52, "ceramic": 0.08}, "contact_angle_degrees": 89, "metal_surface_energy_J_per_m2": 2.1, "ceramic_surface_energy_mean_of_both_faces_J_per_m2": 1.58, "first_layer_above_highest_ceramic_atom_angstrom": 2.26, "first_layer_to_nearest_ceramic_atom": {"Pt–Sc": {"least_angstrom": 2.66, "mean_angstrom": 2.76, "film_atoms": 15, "film_atoms_near_the_least": 15, "near_means_within_angstrom": 0.35}, "Pt–N": {"least_angstrom": 2.15, "mean_angstrom": 2.63, "film_atoms": 15, "film_atoms_near_the_least": 8, "near_means_within_angstrom": 0.35}}, "in_the_top_angstrom_of_a_cell_of_the_bare_face": "1 N and 1 Sc", "area_angstrom2": 100.8, "film_principal_strains": [0.0228, -0.0158], "angle_as_laid_between_film_shortest_in_plane_bond_and_face_shortest_repeat_degrees": 4.4, "k_mesh": [3, 3, 1], "electron_barrier_with_HSE06_edges_eV": 0.17, "ceramic_HSE06_gap_on_its_mesh_eV": 0.91, "barrier_range_over_the_middle_atoms_eV": 0.34, "barrier_definition": "The bulk's HSE06 conduction edge, lined up on the electrostatic potential at the slab's middle atoms, less the slab's r²SCAN+rVV10 Fermi level. The range is the span of those atoms' line-ups. That span is between single sites of a thin, relaxed slab, and isn't the mean's error. In 173 test designs the innermost atoms alone moved the mean by at most about 0.25 eV.", "bulk_HSE06_and_r2SCAN_edges_seconds_on_16_CPUs": 4, "crystals": ["ScN is indexed in Fm-3m, with a = 4.489 Å, as DFT relaxed it. It started from the Crystallography Open Database's entry 1539297, which PET-MAD relaxed first."], "structure_relaxed_by_PET_MAD": {"cell_angstrom": [[3.174, 9.523, 0.0], [-9.523, 3.174, 0.0], [0.0, 0.0, 26.942]], "elements": ["Sc", "Sc", "Sc", "Sc", "Sc", "Sc", "Sc", "Sc", "Sc", "Sc", "N", "N", "N", "N", "N", "N", "N", "N", "N", "N", "Sc", "Sc", "Sc", "Sc", "Sc", "Sc", "Sc", "Sc", "Sc", "Sc", "N", "N", "N", "N", "N", "N", "N", "N", "N", "N", "Sc", "Sc", "Sc", "Sc", "Sc", "Sc", "Sc", "Sc", "Sc", "Sc", "N", "N", "N", "N", "N", "N", "N", "N", "N", "N", "Sc", "Sc", "Sc", "Sc", "Sc", "Sc", "Sc", "Sc", "Sc", "Sc", "N", "N", "N", "N", "N", "N", "N", "N", "N", "N", "Pt", "Pt", "Pt", "Pt", "Pt", "Pt", "Pt", "Pt", "Pt", "Pt", "Pt", "Pt", "Pt", "Pt", "Pt", "Pt", "Pt", "Pt", "Pt", "Pt", "Pt", "Pt", "Pt", "Pt", "Pt", "Pt", "Pt", "Pt", "Pt", "Pt", "Pt", "Pt", "Pt", "Pt", "Pt", "Pt", "Pt", "Pt", "Pt", "Pt", "Pt", "Pt", "Pt", "Pt", "Pt", "Pt", "Pt", "Pt", "Pt", "Pt", "Pt", "Pt", "Pt", "Pt", "Pt", "Pt", "Pt", "Pt", "Pt", "Pt"], "positions_angstrom": [[-4.761, 4.761, 5.506], [-4.761, 7.936, 5.506], [-4.761, 11.11, 5.506], [-1.587, 4.761, 5.506], [-1.587, 7.936, 5.506], [-4.761, 1.587, 5.506], [-7.936, 4.761, 5.506], [-7.936, 7.936, 5.506], [1.587, 7.936, 5.506], [-1.587, 1.587, 5.506], [-6.349, 3.175, 5.5], [-6.349, 6.349, 5.5], [-6.349, 9.523, 5.5], [-3.174, 3.175, 5.5], [-3.174, 6.349, 5.5], [-3.174, 9.523, 5.5], [-0.0, 0.0, 5.5], [-0.0, 3.175, 5.5], [-0.0, 6.349, 5.5], [-0.0, 9.523, 5.5], [-6.349, 3.174, 7.69], [-6.349, 6.349, 7.69], [-6.349, 9.523, 7.69], [-3.174, 3.174, 7.69], [-3.174, 6.349, 7.69], [-3.174, 9.523, 7.69], [0.0, 0.0, 7.69], [0.0, 3.174, 7.69], [0.0, 6.349, 7.69], [-0.0, 9.523, 7.69], [-4.762, 4.762, 7.69], [-4.762, 7.936, 7.69], [-4.762, 11.11, 7.69], [-1.587, 4.762, 7.69], [-1.587, 7.936, 7.69], [-4.762, 1.587, 7.69], [-7.936, 4.762, 7.69], [1.587, 4.762, 7.69], [1.587, 7.936, 7.69], [-1.587, 1.587, 7.69], [-4.765, 4.779, 9.923], [-4.756, 7.956, 9.941], [-4.761, 11.109, 9.959], [-1.592, 4.745, 9.938], [-1.587, 7.921, 9.923], [-4.765, 1.59, 9.901], [-7.932, 4.752, 9.952], [1.589, 4.762, 9.926], [1.585, 7.945, 9.954], [-1.584, 1.589, 9.954], [-6.351, 3.184, 9.92], [-6.342, 6.348, 9.923], [-6.342, 9.542, 9.949], [-3.172, 3.182, 9.916], [-3.175, 6.352, 9.914], [-3.176, 9.521, 9.92], [-0.0, -0.001, 9.972], [-0.007, 3.159, 9.946], [-0.006, 6.35, 9.925], [0.004, 9.513, 9.917], [-6.304, 3.153, 12.158], [-6.367, 6.339, 12.155], [-6.361, 9.475, 12.206], [-3.217, 3.159, 12.142], [-3.179, 6.354, 12.122], [-3.128, 9.548, 12.162], [-9.514, 3.176, 12.22], [0.02, 3.215, 12.197], [0.01, 6.346, 12.149], [-0.048, 9.55, 12.134], [-4.753, 4.825, 12.11], [-4.739, 7.991, 12.116], [-4.717, 11.121, 12.172], [-1.612, 4.712, 12.116], [-1.593, 7.876, 12.108], [-4.758, 1.592, 12.006], [-7.893, 4.746, 12.146], [1.59, 4.759, 12.036], [1.539, 7.954, 12.159], [-1.627, 1.582, 12.152], [1.216, 14.02, 14.262], [1.034, 11.135, 14.317], [4.082, 17.805, 14.359], [3.677, 15.104, 14.744], [-1.425, 14.981, 14.266], [-1.489, 12.402, 14.631], [-1.495, 9.803, 14.639], [1.465, 16.767, 14.248], [-3.675, 16.666, 14.727], [-3.982, 13.921, 14.456], [-4.101, 11.062, 14.358], [-1.168, 17.706, 14.266], [3.374, 12.358, 14.858], [-6.321, 12.709, 14.88], [-3.339, 19.406, 14.854], [1.859, 15.095, 16.807], [1.609, 12.344, 16.867], [1.392, 9.605, 16.861], [4.447, 16.418, 16.974], [-0.372, 16.568, 16.654], [-0.596, 13.859, 16.767], [-0.863, 11.097, 16.935], [2.1, 17.821, 16.835], [-2.626, 18.001, 16.969], [-2.872, 15.271, 16.873], [-3.179, 12.559, 16.812], [-0.187, 19.306, 16.753], [-5.258, 16.828, 17.032], [-5.46, 14.062, 17.02], [-5.633, 11.271, 17.011], [2.824, 16.436, 19.176], [2.612, 13.685, 19.176], [2.401, 10.934, 19.176], [2.189, 8.183, 19.176], [0.496, 17.918, 19.176], [0.285, 15.167, 19.176], [0.073, 12.416, 19.176], [-0.139, 9.664, 19.176], [-1.832, 19.399, 19.176], [-2.043, 16.648, 19.176], [-2.255, 13.897, 19.176], [-2.466, 11.146, 19.176], [-4.371, 18.129, 19.176], [-4.583, 15.378, 19.176], [-4.794, 12.627, 19.176], [0.99, 13.756, 21.442], [0.778, 11.005, 21.442], [3.741, 17.777, 21.442], [3.53, 15.026, 21.442], [-1.338, 15.237, 21.442], [-1.55, 12.486, 21.442], [-1.761, 9.735, 21.442], [1.202, 16.507, 21.442], [-3.666, 16.719, 21.442], [-3.877, 13.968, 21.442], [-4.089, 11.216, 21.442], [-1.126, 17.988, 21.442], [3.318, 12.274, 21.442], [-6.417, 12.698, 21.442], [-3.454, 19.47, 21.442]]}, "structure_relaxed_by_DFT": {"cell_angstrom": [[3.174, 9.523, 0.0], [-9.523, 3.174, 0.0], [0.0, 0.0, 26.942]], "elements": ["Sc", "Sc", "Sc", "Sc", "Sc", "Sc", "Sc", "Sc", "Sc", "Sc", "N", "N", "N", "N", "N", "N", "N", "N", "N", "N", "Sc", "Sc", "Sc", "Sc", "Sc", "Sc", "Sc", "Sc", "Sc", "Sc", "N", "N", "N", "N", "N", "N", "N", "N", "N", "N", "Sc", "Sc", "Sc", "Sc", "Sc", "Sc", "Sc", "Sc", "Sc", "Sc", "N", "N", "N", "N", "N", "N", "N", "N", "N", "N", "Sc", "Sc", "Sc", "Sc", "Sc", "Sc", "Sc", "Sc", "Sc", "Sc", "N", "N", "N", "N", "N", "N", "N", "N", "N", "N", "Pt", "Pt", "Pt", "Pt", "Pt", "Pt", "Pt", "Pt", "Pt", "Pt", "Pt", "Pt", "Pt", "Pt", "Pt", "Pt", "Pt", "Pt", "Pt", "Pt", "Pt", "Pt", "Pt", "Pt", "Pt", "Pt", "Pt", "Pt", "Pt", "Pt", "Pt", "Pt", "Pt", "Pt", "Pt", "Pt", "Pt", "Pt", "Pt", "Pt", "Pt", "Pt", "Pt", "Pt", "Pt", "Pt", "Pt", "Pt", "Pt", "Pt", "Pt", "Pt", "Pt", "Pt", "Pt", "Pt", "Pt", "Pt", "Pt", "Pt"], "positions_angstrom": [[-4.761, 4.761, 5.506], [-4.761, 7.936, 5.506], [-4.761, 11.11, 5.506], [-1.587, 4.761, 5.506], [-1.587, 7.936, 5.506], [-4.761, 1.587, 5.506], [-7.936, 4.761, 5.506], [-7.936, 7.936, 5.506], [1.587, 7.936, 5.506], [-1.587, 1.587, 5.506], [-6.349, 3.175, 5.5], [-6.349, 6.349, 5.5], [-6.349, 9.523, 5.5], [-3.174, 3.175, 5.5], [-3.174, 6.349, 5.5], [-3.174, 9.523, 5.5], [-0.0, 0.0, 5.5], [-0.0, 3.175, 5.5], [-0.0, 6.349, 5.5], [-0.0, 9.523, 5.5], [-6.349, 3.174, 7.69], [-6.349, 6.349, 7.69], [-6.349, 9.523, 7.69], [-3.174, 3.174, 7.69], [-3.174, 6.349, 7.69], [-3.174, 9.523, 7.69], [0.0, 0.0, 7.69], [0.0, 3.174, 7.69], [0.0, 6.349, 7.69], [0.0, 9.523, 7.69], [-4.762, 4.762, 7.69], [-4.762, 7.936, 7.69], [-4.762, 11.11, 7.69], [-1.587, 4.762, 7.69], [-1.587, 7.936, 7.69], [-4.762, 1.587, 7.69], [-7.936, 4.762, 7.69], [1.587, 4.762, 7.69], [1.587, 7.936, 7.69], [-1.587, 1.587, 7.69], [-4.77, 4.775, 9.913], [-4.758, 7.954, 9.931], [-4.766, 11.106, 9.951], [-1.592, 4.746, 9.93], [-1.586, 7.922, 9.92], [-4.766, 1.586, 9.897], [-7.941, 4.752, 9.946], [1.584, 4.761, 9.927], [1.584, 7.94, 9.949], [-1.587, 1.586, 9.948], [-6.355, 3.18, 9.931], [-6.353, 6.347, 9.931], [-6.349, 9.541, 9.96], [-3.176, 3.179, 9.926], [-3.176, 6.348, 9.918], [-3.174, 9.519, 9.934], [-0.005, -0.002, 9.989], [-0.008, 3.155, 9.964], [-0.003, 6.346, 9.94], [-0.002, 9.515, 9.934], [-6.321, 3.144, 12.139], [-6.366, 6.348, 12.138], [-6.352, 9.481, 12.211], [-3.217, 3.168, 12.135], [-3.185, 6.345, 12.11], [-3.137, 9.531, 12.169], [-9.52, 3.163, 12.243], [0.002, 3.204, 12.215], [0.006, 6.34, 12.161], [-0.042, 9.554, 12.141], [-4.76, 4.829, 12.109], [-4.743, 7.982, 12.113], [-4.725, 11.112, 12.177], [-1.626, 4.718, 12.133], [-1.605, 7.868, 12.128], [-4.765, 1.599, 12.033], [-7.899, 4.737, 12.189], [1.587, 4.754, 12.063], [1.527, 7.954, 12.196], [-1.643, 1.588, 12.18], [1.165, 14.075, 14.258], [0.97, 11.19, 14.33], [4.05, 17.795, 14.365], [3.636, 15.088, 14.734], [-1.509, 14.898, 14.223], [-1.613, 12.33, 14.556], [-1.478, 9.785, 14.654], [1.43, 16.794, 14.241], [-3.724, 16.722, 14.658], [-4.077, 13.946, 14.358], [-4.143, 11.0, 14.336], [-1.218, 17.612, 14.237], [3.324, 12.372, 14.855], [-6.39, 12.753, 14.901], [-3.366, 19.44, 14.829], [1.87, 15.1, 16.788], [1.62, 12.364, 16.852], [1.404, 9.613, 16.852], [4.478, 16.42, 16.926], [-0.356, 16.592, 16.57], [-0.578, 13.866, 16.649], [-0.83, 11.121, 16.889], [2.133, 17.809, 16.818], [-2.596, 18.024, 16.898], [-2.837, 15.296, 16.771], [-3.147, 12.593, 16.755], [-0.161, 19.335, 16.716], [-5.205, 16.842, 16.98], [-5.379, 14.096, 16.955], [-5.581, 11.3, 16.942], [2.879, 16.435, 19.099], [2.667, 13.684, 19.099], [2.456, 10.933, 19.099], [2.244, 8.182, 19.099], [0.551, 17.917, 19.099], [0.339, 15.166, 19.099], [0.128, 12.415, 19.099], [-0.084, 9.664, 19.099], [-1.777, 19.398, 19.099], [-1.989, 16.647, 19.099], [-2.2, 13.896, 19.099], [-2.412, 11.145, 19.099], [-4.316, 18.128, 19.099], [-4.528, 15.377, 19.099], [-4.74, 12.626, 19.099], [1.045, 13.755, 21.365], [0.833, 11.004, 21.365], [3.796, 17.776, 21.365], [3.584, 15.025, 21.365], [-1.283, 15.236, 21.365], [-1.495, 12.485, 21.365], [-1.706, 9.734, 21.365], [1.256, 16.506, 21.365], [-3.611, 16.718, 21.365], [-3.823, 13.966, 21.365], [-4.034, 11.215, 21.365], [-1.072, 17.987, 21.365], [3.372, 12.274, 21.365], [-6.362, 12.697, 21.365], [-3.399, 19.469, 21.365]]}, "notes_on_the_results": {"warnings": ["With so narrow a gap in HSE06, the slab probably has next to none in r²SCAN, so the barrier means little."]}, "run_times": ["search of a film's placings with PET-MAD (140 atoms): 76 s on 16 vCPUs (AMD EPYC).", "r²SCAN+rVV10 relaxation of a slab, 5 runs (60 to 140 atoms): 78 to 1,886 s each on 16 vCPUs (AMD EPYC, Intel Xeon).", "r²SCAN+rVV10 levels of a slab (140 atoms): 166 s on 16 vCPUs (Intel Xeon)."]}